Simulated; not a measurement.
{"formula": "CaScGaS4", "space_group": "Imma", "property": "band gap", "method": {"name": "HSE06, without phonons or spin–orbit coupling, but for the values that name the coupling", "program": "dft", "known_error": "In our tests on 150 semiconductors to which it gave 1 to 4 eV, HSE06 missed the measured gap by 0.3 eV on average, and was up to about 1 eV too narrow in ionic ones."}, "structure": {"cell": {"a": 7.451, "b": 7.67, "c": 10.722}, "sites": [["Ca", "4c", 0.25, 0.25, 0.25], ["Sc", "4a", 0, 0, 0], ["Ga", "4e", 0, 0.25, 0.6361], ["S", "8h", 0, 0.0093, 0.7601], ["S", "8i", 0.2426, 0.25, 0.9926]], "relaxed_in": "r²SCAN", "starting_structure": "a calculated one from the Alexandria database"}, "values": {"band_gap_eV": 1.05, "gap_type": "direct", "valence_top_at": "Γ", "conduction_bottom_at": "Γ", "least_direct_gap_eV": 1.05, "band_gap_with_spin_orbit_eV": 1.05}, "ground_state": {"method": "r²SCAN", "program": "dft", "energy_above_hull_meV_per_atom": 102, "band_gap_eV": 0.46, "magnetic_order": "none"}, "notes_on_the_results": {"notes": ["Spin–orbit coupling doesn't change the gap in r²SCAN on this structure, and so is taken not to change HSE06's."]}, "run_times": {"this_property": ["HSE06 single point with band energies (14 atoms, 48 k-points, bands at 1 k-point): 18 s on 16 vCPUs (AMD EPYC).", "r²SCAN+SOC single point with band energies (14 atoms, 48 k-points, with a search for the band edges over many further k-points): 15 s on 16 vCPUs (AMD EPYC).", "Together these used 8.8 vCPU-minutes.", "Of these, the runs added for a study of the band edges with spin–orbit coupling (methods run: r²SCAN+SOC) used 4.0 vCPU-minutes.", "A calculation may also rest on runs that weren't added for it."]}}